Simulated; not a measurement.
{"formula": "SiC", "space_group": "R3m", "property": "point defect", "of": {"defect": "As on Si's site", "site": ["Si", "3a", 0, 0, 0.2668]}, "method": {"name": "HSE06 supercell at one k-point, with the atoms held where r²SCAN left them after a search in PBEsol, and corrected for its size", "program": "VASP 6.6.1, with our DFT code for the band gap and the permittivities, and pydefect 0.10.1 for the correction", "known_error": "Twenty donors' levels were 0.13 eV from measured ones on average, but the eight deeper than 0.1 eV were 0.3 off and the worst 1.2."}, "notes": ["Charges from +1 to −1 were calculated, in a supercell of 120 atoms whose images lie 10.7 Å apart. There, at one mean-value k-point, away from Γ, VASP relaxed ten defect structures with PBEsol, and then, with r²SCAN, the best at each charge that the defect held. A relaxation stops, often at its first step in the second functional, once it is predicted to gain under 4 meV more in the first or 8 meV in the second, and that gain is counted. One that runs out of steps may have up to 50 meV left. The size correction (after Kumagai and Oba) uses a static permittivity of 9.8 to 10.3 by axis. Of three sites it is on the one that is lowest at a charge of +1, by 0.02 and 0.03 eV in PBEsol. Its other charges were started only there, and on another site its levels may differ. Of the five sites that Si has, only three were calculated.", "Only the nearest neighbours are listed, so longer bonds may be left out.", "The remaining notes are on the crystal's structure and ground state.", "The gap in r²SCAN is typically 20 to 30% too narrow, by our tests."], "caution": "Some of these results are doubtful; see the notes after them.", "structure": {"cell": {"a": 3.078, "c": 37.775}, "sites": [["Si", "3a", 0, 0, 0], ["Si", "3a", 0, 0, 0.1334], ["Si", "3a", 0, 0, 0.2668], ["Si", "3a", 0, 0, 0.5334], ["Si", "3a", 0, 0, 0.7334], ["C", "3a", 0, 0, 0.05], ["C", "3a", 0, 0, 0.1833], ["C", "3a", 0, 0, 0.3167], ["C", "3a", 0, 0, 0.5835], ["C", "3a", 0, 0, 0.7835]], "relaxed_in": "r²SCAN", "starting_structure": "a calculated one from the Materials Project"}, "values": {"host_band_gap_eV": 2.85, "stable_charges": [1, 0], "transition_levels": [{"charges": "+1/0", "above_valence_band_eV": 2.81, "below_conduction_band_eV": 0.05, "kind": "shallow donor"}]}, "measured": ["Measured on SiC (4H, P63mc): defect level below the conduction band 127 meV (for As, donor, cubic site).", "Measured on SiC (4H, P63mc): defect level below the conduction band 66.8 meV (for As, donor, hexagonal site)."], "ground_state": {"method": "r²SCAN", "program": "our DFT code", "energy_above_hull_meV_per_atom": 0, "magnetic_order": "none"}, "notes_on_the_results": {"notes": ["VASP then ran HSE06 on two of the defect's structures and on the perfect cell, with the atoms held. Those are the states that were stable in r²SCAN or might become so, and the hybrid hasn't tested any other charge. The valence-band top is the perfect cell's highest level, moved by r²SCAN's step from its k-point to the true top, and the gap of 2.9 eV is HSE06's by our DFT code.", "As the Fermi level rises through the gap, the defect's charge goes from +1 to 0. (+1/0) is shallow: no deeper state of its electron was found, and a hydrogen-like model with a calculated band mass of 0.36 free-electron masses binds it by roughly 0.049 eV. No negative state was found to be stable in the gap.", "Counting from the valence-band top, the study from r²SCAN's energies, in the same gap, has (+1/0) shallow, about 0.049 eV from the conduction-band bottom by a hydrogen-like model.", "At a charge of +1, it has 4 C at 1.93 Å, where Si had 4 C at 1.89 Å.", "In HSE06 some of the charge is in a band at a charge of 0, so that state is left out.", "At a charge of −1 the extra electrons spread widely from each of the search's usual starting structures that settled in PBEsol, whose conduction band lies too low. So four distorted starting structures were relaxed again at a k-point where that band lies 0.66 eV higher. None gave a settled structure with those electrons localised in the gap. A DX centre isn't ruled out.", "These further numbers aren't settled. A state at a charge of 0 isn't counted, since some of the charge is in a band. If it is counted, then by HSE06's own states, at +1 and 0, (+1/0) lies 0.02 eV below the conduction-band bottom. The energy of so spread an electron depends on the cell. At its one k-point, the perfect crystal's lowest empty level lies 0.35 eV above the conduction-band bottom, and the electron gains up to 0.11 eV by exchange with itself.", "A shallow level's depth isn't the hybrid's own, since the model takes its mass and permittivity from the study in r²SCAN. HSE06 often makes so wide a gap too narrow, by a few tenths of an eV or, in the widest, by over 2 eV, so levels may lie further from one edge or both than is given, and one just inside the true gap may be missed.", "The remaining notes are on the crystal's structure and ground state.", "Another structure of this formula is level with the crystal within the error of its estimate. The estimate rests on a stored DFT result in VASP's r²SCAN, shifted by a fit to the scale of our DFT code's r²SCAN. Only the shift depends on a structure that a learned potential relaxed."]}, "run_times": {"this_property": ["Our DFT code, r²SCAN single point (10 atoms, 121 k-points): 5 s on 4 vCPUs (AMD EPYC).", "Our DFT code, HSE06 single point with band energies (10 atoms, 121 k-points, bands at 2 k-points): 2.6 min on 16 vCPUs (AMD EPYC).", "Our DFT code, r²SCAN single point with band energies (10 atoms, 200 k-points, bands at 4 k-points): 7 s on 4 vCPUs (AMD EPYC).", "Our DFT code, r²SCAN DFPT Γ-point phonons, permittivity and Born charges with their ground state (10 atoms, 121 k-points, 256-point k-mesh for the density and further k-points of its own for the field's response): 18 s on 16 vCPUs (AMD EPYC).", "pydefect, finite-size charge corrections, 11 runs: 2 to 4 s each on 4 vCPUs, summing to 25 s.", "Its runs, timed or not, include those on the perfect crystal, and the semilocal search for the defect's structures."]}}